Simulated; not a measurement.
{"formula": "Rb3PbCu2F9", "space_group": "P-3m1", "property": "relaxed structure and formation energy", "method": {"name": "r²SCAN", "program": "dft", "known_error": "On oxides and halides in our tests, it missed measured formation enthalpies by 0.07 eV per atom and volumes by 1% on average. Its competing phases and elements may have used any of our builds. Put on one zero, their energies agreed within 0.13 meV per atom in nine of ten, but about one magnetic run in fifty ended in another state."}, "notes": ["A learned potential took the relaxation's first steps, and DFT finished it. No distortion of lower symmetry was looked for, except any that an order of spins or orbitals brings, so the crystal may be unstable against one.", "The values with spin–orbit coupling rest on a further run, with no atom moved and the spins started along c. All the others leave it out. In our tests on four compounds of Pb, formation energies lay 0.12 eV per atom below measured enthalpies on average without the coupling, and 0.03 below with it.", "The hull is built from a list of measured and predicted phases of these elements, in the same method. Most of those were relaxed by a learned potential and then loosely by DFT, which in a few left the potential's cell as it was.", "In our tests the cohesive energies of 22 transition metals missed by 0.4 eV per atom on average, and a compound carries its elements' errors in proportion.", "Without spin–orbit coupling, which lowers free atoms of Tl, Pb, Bi and Po, the cohesive energy is too high.", "The states at the Fermi level are averaged over about 0.1 eV.", "A label such as Rb1 counts that element's sites, in the structure's order.", "The formation energy is relative to bcc Rb, fcc Pb, fcc Cu and F₂ molecules.", "Our list of phases has no other structure of this formula, so none was compared.", "Without a U, r²SCAN can turn an insulating oxide or halide with moments into a metal.", "r²SCAN can give a metal moments that are too large, or that the real one lacks, and can choose the wrong order."], "caution": "Some of these results are doubtful; see the notes after them.", "structure": {"cell": {"a": 6.015, "c": 7.577}, "sites": [["Rb", "1a", 0, 0, 0], ["Rb", "2d", "1/3", "2/3", 0.313], ["Pb", "1b", 0, 0, 0.5], ["Cu", "2d", "1/3", "2/3", 0.854], ["F", "3e", 0.5, 0, 0], ["F", "6i", 0.1789, 0.8211, 0.6952]], "relaxed_in": "r²SCAN", "before_relaxation": {"source": "a calculated one from the Alexandria database", "space_group": "P-3m1", "cell": {"a": 6.117, "c": 7.668}, "sites": [["Rb", "1a", 0, 0, 0], ["Rb", "2d", "1/3", "2/3", 0.3118], ["Pb", "1b", 0, 0, 0.5], ["Cu", "2d", "1/3", "2/3", 0.8517], ["F", "3e", 0.5, 0, 0], ["F", "6i", 0.1783, 0.8217, 0.6918]]}}, "values": {"formation_energy_eV_per_atom": -2.439, "energy_above_hull_meV_per_atom": 54, "cohesive_energy_eV_per_atom": 3.82, "band_gap_eV": 0.0, "states_at_fermi_level_per_eV_per_atom": 0.12, "unenhanced_sommerfeld_coefficient_mJ_per_K2_per_mol_of_atoms": 0.29, "density_g_per_cm3": 5.33, "volume_Å3_per_atom": 15.83, "magnetic_order": "ferromagnetic", "kind_of_order_is_decided_in_this_method": true, "net_moment_μB_per_formula_unit": 2.0, "formation_energy_with_spin_orbit_eV_per_atom": -2.416, "band_gap_with_spin_orbit_eV": 0.0, "states_at_fermi_level_with_spin_orbit_per_eV_per_atom": 0.12, "dimensions_of_bonding": 3, "is_polar": false, "nearest_neighbours_Å": {"Cu–F": 2.01, "Pb–F": 2.38, "Rb–F": 2.94}, "neighbours": {"Rb1": "12 F (6 at 2.97 and 6 at 3.01 Å) [RbF₁₂ cuboctahedron]", "Rb2": "12 F (3 at 2.94, 6 at 3.01 and 3 at 3.31 Å) [RbF₁₂ cuboctahedron]", "Pb": "6 F at 2.38 Å [PbF₆ octahedron, angles 85 to 95°]", "Cu": "6 F (3 at 2.01 and 3 at 2.06 Å) [CuF₆ octahedron, angles 88 to 94°]", "F1": "2 Cu at 2.06 Å (180° apart) and 4 Rb (2 at 2.94 and 2 at 3.01 Å)", "F2": "1 Cu at 2.01 Å, 1 Pb at 2.38 Å (Cu–F–Pb 178°) and 4 Rb (1 at 2.97, 2 at 3.01 and 1 at 3.31 Å)"}, "shortest_distances_of_other_pairs_Å": {"Rb–Cu": 3.48, "Rb–Pb": 3.75}, "lowest_mixture_of_other_formulas": [{"formula": "Rb2CuF4", "space_group": "Cmce", "share_of_atoms": 0.467, "formation_energy_eV_per_atom": -2.547, "structure_is_by_analogy": true}, {"formula": "RbCuF3", "space_group": "I4/mcm", "share_of_atoms": 0.333, "formation_energy_eV_per_atom": -2.38, "structure_is_from": "the Materials Project"}, {"formula": "PbF2", "space_group": "Fm-3m", "share_of_atoms": 0.2, "formation_energy_eV_per_atom": -2.557, "structure_is_from": "the Materials Project"}], "energy_above_that_mixture_meV_per_atom": 54}, "notes_on_the_results": {"notes": ["Through its 6 F, Pb shares corners with 6 Cu. Through its 6 F, Cu shares corners with 3 Pb and 3 Cu (Cu–F–Cu 180°). That count leaves out Rb.", "The Cu ions lie on a symmetry axis and, by a rough count from the net moment, may have their d level partly filled, and no run started from a Jahn–Teller distortion that alternates from ion to ion. So r²SCAN could have missed a gap that needs such a distortion, or an order of the orbitals or charges.", "Its Fermi level lies about 0.8 eV below a gap of about 3.0 eV, with 2 holes between them for every 15 atoms."]}, "run_times": {"relaxation_and_ground_state": ["The learned potential PET-MAD, first guess at the structure, which DFT may not use (15 atoms): 10 s on 4 vCPUs (Intel Xeon).", "r²SCAN single point, 5 runs (15 atoms): from 6 s (100 k-points, light settings) to 27 s (100 k-points, spin-polarised, light settings) on 4 vCPUs, summing to 88 s.", "r²SCAN single point, 11 runs (spin-polarised): from 6 s (15 atoms, 192 k-points, light settings) to 36 s (60 atoms, 48 k-points, light settings) on 16 vCPUs, summing to 3.1 min.", "r²SCAN relaxation, 2 runs (15 atoms, spin-polarised): 11 s (100 k-points, 5 steps) and 12 s (144 k-points, 2 steps) on 16 vCPUs (Intel Xeon).", "r²SCAN single point with band energies, 3 runs (15 atoms, 486 k-points, spin-polarised): from 18 s (bands at 57 k-points) to 34 s (bands at 117 k-points) on 16 vCPUs (Intel Xeon), summing to 75 s.", "r²SCAN single point with density of states (15 atoms, 100 k-points, 800-point k-mesh for the density of states, spin-polarised): 18 s on 16 vCPUs (Intel Xeon).", "r²SCAN+SOC single point with density of states (15 atoms, 100 k-points, 800-point k-mesh for the density of states): 3.1 min on 16 vCPUs (Intel Xeon).", "Together these used 2.3 vCPU-hours."]}}